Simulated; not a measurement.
{"material": "amorphous Al₅₈Si₂₂Sr₂₀ oxide", "family": "amorphous high-κ oxides", "design": {"base": "Al", "second": "Si", "second_percent": 22, "third": "Sr", "third_percent": 20, "fourth": null, "fourth_percent": 0, "nitrogen": 0}, "nominal_atomic_percent": {"Al": 23.11, "O": 60.16, "Si": 8.76, "Sr": 7.97}, "method": "One cell of this glass, which learned potentials quenched from the melt and DFT then relaxed. One cell's values scatter about the glass's. Springs kept the hot anions from pairing. So fast a quench leaves more disorder than a real glass has, and the composition may really crystallise or unmix. VASP then calculated the cells in r²SCAN+rVV10 at one k-point, without spin. A learned potential proposes how the ions follow a strain or a field, and directions in which it slides are pinned. That can leave one cell's modulus a fifth too high. The moduli are Voigt's averages, an upper bound. Neighbours are counted within 1.32 times the cation's usual distance to its three nearest anions, and their means are over the cations. The mean bond length averages each kind of bond's median. The formation energy is from the elements' crystals and molecules, with no correction. The electrons' responses are plain r²SCAN's. The spectrum is of independent electrons on a finer mesh, with the empty bands raised by HSE06's shift. Tauc's line is fitted where α is 30,000 to 200,000 per cm, and no gap is given where it ends well below the cells' lowest transitions. The index is at 633 nm, from ε∞ in a finite field, with that spectrum's dispersion.", "check_against_measurements": {"summary": "Against measurements on dense films and bulk glasses of oxides and oxynitrides, this method's mean error, and its root-mean-square error in a change, were: density 1% low and 5% (45 cases); Young's modulus 18% low and 21% (29 cases); index 1% high and 3% (34 cases); dielectric constant κ 3% low and 37% (76 cases); Tauc gap 13% low and 23% (31 cases, and 1 with no value). Over amorphous materials of all sorts, they were 1% high and 2% for 50 bond lengths, and 1% high and 13% for 53 coordination numbers. No formation energy or thermal conductivity was compared.", "properties": {"density": {"bar": "met", "least_change_taken_as_resolved": "12%"}, "Young's modulus": {"bar": "missed, with an error in a change of 21% (23% among films), against a bar of 11% and 64% for predicting no change", "least_change_taken_as_resolved": "26%"}, "refractive index": {"bar": "missed, with an error in a change of 4.1% among films, against a bar of 3.5% and 19% for predicting no change", "least_change_taken_as_resolved": "7%"}, "dielectric constant κ": {"bar": "missed, with an error in a change of 37% (45% among films), against a bar of 15% and 90% for predicting no change", "least_change_taken_as_resolved": "57%"}, "Tauc gap": {"bar": "missed, with an error in a change of 23%, against a bar of 9% and 39% for predicting no change", "least_change_taken_as_resolved": "26%"}, "mean bond length": {"bar": "missed, with an error in a change of 2.7% among films, against a bar of 2% and 22% for predicting no change", "least_change_taken_as_resolved": "4%"}, "mean coordination number": {"bar": "missed, with an error in a change of 13% (15% among films), against a bar of 10% and 69% for predicting no change", "least_change_taken_as_resolved": "17%"}}}, "atoms_in_the_cell": {"Al": 24, "O": 62, "Si": 9, "Sr": 8}, "density_g_per_cm3": 3.071, "youngs_modulus_gpa": 73.21, "mean_coordination": 4.659, "mean_bond_length_angstrom": 1.985, "formation_energy_ev_per_atom": -3.21, "static_dielectric_constant": 7.501, "refractive_index": 1.606, "tauc_gap_ev": 5.684, "bulk_modulus_gpa": 66.74, "shear_modulus_gpa": 27.791, "electronic_dielectric_constant": 2.539, "hse06_gap_between_levels_at_gamma_ev": 5.216, "failures": [], "structure_from_the_learned_potential": {"cubic_cell_side_angstrom": 11.231, "positions_angstrom": {"Al": [[5.914, 8.949, 2.992], [0.552, 10.005, 4.453], [4.655, 0.373, 7.82], [2.157, 8.598, 6.46], [8.311, 5.721, 10.893], [7.81, 6.518, 2.527], [3.139, 5.945, 10.48], [7.701, 0.727, 8.381], [10.208, 0.194, 10.257], [10.626, 10.238, 1.765], [5.954, 8.668, 8.737], [4.552, 3.389, 11.018], [10.452, 7.619, 6.068], [9.373, 0.761, 5.73], [0.969, 6.494, 8.391], [9.038, 8.484, 3.822], [11.077, 4.793, 10.461], [1.691, 3.8, 3.539], [8.282, 9.264, 7.049], [10.088, 5.375, 4.127], [11.2, 9.386, 8.584], [7.844, 0.067, 2.948], [10.997, 7.621, 10.95], [0.57, 1.667, 5.875]], "O": [[6.335, 10.543, 2.637], [9.927, 9.672, 9.899], [4.565, 10.916, 6.186], [9.478, 6.745, 3.108], [5.556, 4.45, 7.9], [5.2, 8.7, 4.586], [0.709, 3.302, 10.769], [5.484, 2.575, 9.792], [7.438, 5.347, 9.437], [8.479, 11.057, 7.021], [1.446, 2.888, 1.98], [7.739, 9.603, 0.139], [1.435, 9.823, 7.562], [5.588, 3.39, 1.213], [7.768, 8.746, 8.82], [11.038, 0.069, 5.393], [1.637, 1.296, 7.194], [0.736, 10.553, 2.826], [7.299, 5.979, 1.008], [3.847, 8.42, 6.821], [8.387, 0.882, 4.355], [0.956, 7.297, 6.773], [7.376, 1.521, 1.854], [9.194, 10.044, 2.826], [4.68, 1.476, 2.751], [6.29, 9.073, 6.947], [3.183, 2.192, 0.059], [8.468, 8.285, 5.563], [3.263, 0.037, 8.816], [0.484, 6.116, 0.224], [0.433, 5.025, 3.517], [7.423, 8.098, 3.117], [8.943, 4.079, 3.626], [0.46, 11.188, 9.236], [10.474, 0.418, 0.721], [10.046, 8.803, 7.373], [7.297, 2.365, 7.88], [6.794, 5.583, 3.651], [10.761, 8.521, 4.506], [5.685, 6.959, 8.358], [6.381, 3.066, 3.768], [2.481, 5.918, 8.934], [4.751, 2.054, 7.323], [0.56, 7.947, 9.408], [7.417, 4.418, 5.84], [10.954, 5.317, 8.788], [10.181, 2.234, 6.319], [4.86, 5.224, 10.325], [2.039, 9.24, 4.876], [2.96, 4.574, 0.414], [3.289, 4.46, 3.658], [9.988, 5.941, 5.776], [3.186, 7.346, 0.278], [6.129, 11.103, 8.708], [9.187, 7.342, 10.626], [9.483, 4.466, 11.109], [8.817, 0.977, 9.671], [5.18, 8.761, 10.298], [5.065, 8.036, 1.764], [11.077, 8.708, 1.051], [3.727, 10.037, 0.754], [1.553, 2.472, 4.695]], "Si": [[5.8, 2.873, 8.229], [5.992, 2.292, 2.36], [1.994, 3.22, 0.49], [8.544, 8.853, 10.276], [4.909, 9.357, 6.022], [4.261, 8.576, 0.421], [7.444, 4.188, 4.283], [1.782, 0.095, 8.224], [5.883, 5.545, 9.061]], "Sr": [[9.756, 2.698, 1.517], [9.17, 4.105, 7.492], [6.434, 6.675, 5.899], [1.095, 7.221, 2.522], [4.104, 2.443, 4.995], [4.774, 5.545, 2.128], [2.655, 0.482, 1.937], [5.932, 11.171, 0.076]]}}, "structure_relaxed_by_dft": {"cubic_cell_side_angstrom": 11.193, "positions_angstrom": {"Al": [[5.881, 8.915, 2.98], [0.554, 9.965, 4.45], [4.628, 0.386, 7.791], [2.159, 8.572, 6.452], [8.3, 5.691, 10.852], [7.778, 6.499, 2.518], [3.131, 5.924, 10.429], [7.665, 0.72, 8.351], [10.172, 0.201, 10.233], [10.586, 10.186, 1.765], [5.931, 8.699, 8.705], [4.541, 3.387, 10.976], [10.405, 7.584, 6.057], [9.331, 0.765, 5.722], [0.981, 6.465, 8.355], [9.008, 8.446, 3.818], [11.048, 4.75, 10.418], [1.694, 3.789, 3.504], [8.254, 9.219, 7.031], [10.064, 5.351, 4.11], [11.168, 9.352, 8.571], [7.81, 0.063, 2.947], [10.979, 7.573, 10.922], [0.56, 1.673, 5.849]], "O": [[6.298, 10.511, 2.64], [9.908, 9.637, 9.889], [4.538, 10.902, 6.147], [9.442, 6.716, 3.102], [5.53, 4.471, 7.864], [5.149, 8.657, 4.559], [0.731, 3.258, 10.668], [5.472, 2.588, 9.746], [7.435, 5.332, 9.387], [8.454, 11.014, 7.004], [1.418, 2.888, 1.948], [7.71, 9.57, 0.158], [1.428, 9.797, 7.54], [5.587, 3.383, 1.201], [7.746, 8.73, 8.794], [10.992, 0.072, 5.373], [1.632, 1.304, 7.161], [0.734, 10.498, 2.824], [7.275, 5.959, 0.996], [3.848, 8.409, 6.828], [8.324, 0.877, 4.362], [0.962, 7.272, 6.749], [7.364, 1.51, 1.849], [9.159, 10.007, 2.831], [4.66, 1.463, 2.719], [6.284, 9.059, 6.9], [3.194, 2.158, 0.063], [8.45, 8.227, 5.555], [3.252, 0.039, 8.795], [0.506, 6.062, 0.221], [0.445, 5.015, 3.49], [7.389, 8.072, 3.12], [8.908, 4.061, 3.619], [0.46, 11.162, 9.219], [10.44, 0.414, 0.737], [10.016, 8.762, 7.366], [7.268, 2.355, 7.833], [6.753, 5.563, 3.631], [10.735, 8.48, 4.496], [5.676, 6.978, 8.346], [6.355, 3.043, 3.766], [2.496, 5.875, 8.873], [4.719, 2.066, 7.292], [0.587, 7.915, 9.386], [7.37, 4.418, 5.836], [10.917, 5.309, 8.76], [10.138, 2.24, 6.293], [4.862, 5.232, 10.303], [2.054, 9.215, 4.865], [2.966, 4.537, 0.382], [3.295, 4.442, 3.621], [9.978, 5.9, 5.76], [3.152, 7.32, 0.27], [6.096, 11.041, 8.67], [9.171, 7.306, 10.588], [9.462, 4.427, 11.08], [8.772, 0.964, 9.643], [5.145, 8.764, 10.263], [5.038, 8.013, 1.747], [11.045, 8.651, 1.067], [3.673, 10.01, 0.767], [1.542, 2.453, 4.648]], "Si": [[5.781, 2.889, 8.183], [5.978, 2.285, 2.348], [1.994, 3.186, 0.46], [8.52, 8.82, 10.254], [4.894, 9.34, 5.991], [4.221, 8.558, 0.414], [7.406, 4.177, 4.277], [1.771, 0.106, 8.2], [5.876, 5.558, 9.034]], "Sr": [[9.731, 2.686, 1.556], [9.139, 4.116, 7.471], [6.31, 6.624, 5.892], [1.151, 7.209, 2.536], [4.085, 2.389, 4.959], [4.773, 5.537, 2.085], [2.615, 0.488, 1.947], [5.895, 11.149, 0.099]]}}, "run_times": ["melt and quench on the learned potential PET-MAD-S 1.6, 6 runs (98 to 105 atoms): 3,847 to 4,562 s each on 4 vCPUs (Intel Xeon).", "r²SCAN+rVV10 relaxation in VASP, 6 runs (98 to 105 atoms): 353 to 1,071 s each on 16 vCPUs (AMD EPYC, Intel Xeon).", "r²SCAN response to a field in VASP, 4 runs (98 to 103 atoms): 1,012 to 1,954 s each on 16 vCPUs (AMD EPYC, Intel Xeon).", "r²SCAN+rVV10 force constants in VASP, 4 runs (98 to 103 atoms): 470 to 804 s each on 16 vCPUs (AMD EPYC, Intel Xeon).", "r²SCAN+rVV10 elastic constants in VASP, 6 runs (98 to 105 atoms): 676 to 1,190 s each on 16 vCPUs (AMD EPYC, Intel Xeon).", "HSE06 levels in VASP, 4 runs (98 to 103 atoms): 92 to 159 s each on 16 vCPUs (Intel Xeon).", "r²SCAN optical spectrum in VASP, 4 runs (98 to 103 atoms): 391 to 668 s each on 16 vCPUs (AMD EPYC, Intel Xeon)."]}